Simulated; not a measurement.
{"formula": "Nb5VRh2", "space_group": "P-4m2", "property": "magnetocrystalline anisotropy and orbital moments", "method": {"name": "r²SCAN with spin–orbit coupling, in the projected form, by second variation, summed by tetrahedra", "program": "dft", "known_error": "On 20 ferromagnetic metals in our tests, given their measured structures and orders, it had the measured easy direction for 16 and the anisotropy constant within a factor of two for 10, but another order can reverse its sign. r²SCAN has no unique form for spins that can tilt. On 60 random magnets with small cells, in the DFT code but with smearing, older PAW data and coarser k-meshes, the spin–orbit part in its multicollinear form, which we trust less, differed from the projected form's by a median of 21%, and had the other sign for 6. In the projected form, second variation came within 10% of self-consistent runs for 56 of the 58 of those that had both."}, "notes": ["The anisotropy is for 0 K, and includes the dipolar energy. We haven't tested the orbital moments against measurements.", "An element's sites are numbered as they come in the structure.", "The remaining notes are on the crystal's structure and ground state.", "r²SCAN can give a metal moments that are too large, or that the real one lacks, and can choose the wrong order."], "caution": "The crystal's structure or ground state is in some doubt; see the notes after the results.", "values": {"anisotropy_constant_MJ_per_m3": -0.11, "anisotropy_energy_meV_per_magnetic_atom": -0.087, "easy_plane_at_right_angles_to": "c", "direction_is_clear_of_the_k_point_error": true, "orbital_moments_μB": {"spins along c": {"Nb1": -0.002, "V": -0.014}, "spins along a": {"Nb1": -0.005, "V": -0.023}}}, "structure": {"cell": {"a": 5.104, "c": 5.064}, "sites": [["Nb", "1a", 0, 0, 0], ["Nb", "4k", 0.249, 0.5, 0.2554], ["V", "1d", 0, 0, 0.5], ["Rh", "2g", 0, 0.5, 0.7533]], "relaxed_in": "r²SCAN", "starting_structure": "a calculated one from the Open Quantum Materials Database"}, "ground_state": {"method": "r²SCAN", "program": "dft", "energy_above_hull_meV_per_atom": 29, "magnetic_order": "ferromagnetic", "kind_of_order_is_decided_in_this_method": false}, "notes_on_the_results": {"notes": ["Spin–orbit coupling is added to the collinear state by second variation. In r²SCAN the spin moments within atomic spheres are Nb1 −0.11, V 0.71 μB.", "The spins lie in the plane at right angles to c. Along c they cost 0.087 meV per magnetic atom more, so K = −0.105 MJ/m³, to within about 0.046 from the k-points and how they are summed.", "In meV per magnetic atom, the energy along a less that along c is made of −0.076 from spin–orbit coupling in second variation with smearing, −0.009 from removing the smearing and −0.002 from the dipolar fields between the atoms (without a sample's shape). Half the change in each element's spin–orbit energy is Nb −0.010, V −0.041, Rh −0.022. That splits what two elements cause together equally between them, and would add up to the first part if second order were exact.", "Orbital moments are means over a site's atoms, projected on orthogonalised (Löwdin) atomic orbitals, in second variation, and positive where parallel to the atom's spin.", "The dipolar part is summed over the spin density of the run without spin–orbit coupling. It leaves out each atom's field on itself, taking an atom to be all the points that lie nearest to it. With touching spheres as the atoms, it would be −0.003 meV per magnetic atom, in place of −0.002.", "In its projected form, r²SCAN sees the spin density only along the direction that is being tested, so a tilt of the spins away from that direction has no exchange field.", "The finest k-mesh has 2,304 points. The directions' energies are summed on it by tetrahedra, which have no smearing but converge more slowly with the k-mesh. The density, the spin and orbital moments and the elements' shares have a Gaussian smearing of 0.1 eV. The PAW data and the cutoff, of 495 eV, are the defaults of the DFT code.", "The remaining notes are on the crystal's structure and ground state.", "The magnetic order is undecided, since the lowest states are too close to rank with confidence."]}, "run_times": {"this_property": ["r²SCAN single point (8 atoms, 288 k-points, spin-polarised): 72 s on 4 vCPUs (Intel Xeon).", "NumPy and SciPy, dipolar sum over the spin density: 9 s on 4 vCPUs (Intel Xeon).", "r²SCAN single point with force-theorem magnetic anisotropy, continued from the converged state (8 atoms, 288 k-points, 2,304-point k-mesh for the non-self-consistent bands, spin-polarised): 12 min on 4 vCPUs (Intel Xeon).", "Together these used 53 vCPU-minutes."]}}